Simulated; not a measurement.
{"formula": "La7BiSb2N2", "space_group": "I4/mmm", "property": "relaxed structure and formation energy", "method": {"name": "r²SCAN+rVV10", "program": "dft"}, "notes": ["A learned potential took the relaxation's first steps, and DFT finished it. No distortion of lower symmetry was looked for, except any that an order of spins or orbitals brings, so the crystal may be unstable against one.", "The values with spin–orbit coupling rest on a further run, with no atom moved. All the others leave it out.", "The hull is built from a list of measured and predicted phases of these elements, in the same method. Most of those were relaxed by a learned potential and then loosely by DFT, which in a few left the potential's cell as it was.", "Without spin–orbit coupling, which lowers free atoms of Tl, Pb, Bi and Po, the cohesive energy is too high.", "The states at the Fermi level are averaged over about 0.1 eV.", "A label such as La1 counts that element's sites, in the structure's order.", "Our list of phases has no other structure of this formula, so none was compared."], "values": {"formation_energy_eV_per_atom": -1.271, "energy_above_hull_meV_per_atom": 49, "cohesive_energy_eV_per_atom": 5.22, "band_gap_eV": 0.0, "states_at_fermi_level_per_eV_per_atom": 0.84, "unenhanced_sommerfeld_coefficient_mJ_per_K2_per_mol_of_atoms": 1.99, "density_g_per_cm3": 7.17, "volume_Å3_per_atom": 28.06, "magnetic_order": "none", "formation_energy_with_spin_orbit_eV_per_atom": -1.265, "band_gap_with_spin_orbit_eV": 0.0, "states_at_fermi_level_with_spin_orbit_per_eV_per_atom": 0.85, "dimensions_of_bonding": 3, "is_polar": false, "nearest_neighbours_Å": {"La–N": 2.44, "La–Sb": 3.35, "La–Bi": 3.5}, "neighbours": {"La1": "2 N at 2.73 Å (180° apart), 8 La at 3.50 Å and 4 Bi at 3.55 Å", "La2": "1 N at 2.44 Å, 5 Sb (1 at 3.35 and 4 at 3.57 Å) and 4 La at 3.70 Å", "La3": "2 N at 2.53 Å (167° apart), 2 Sb at 3.47 Å, 8 La (2 at 3.50, 4 at 3.55 and 2 at 3.70 Å) and 2 Bi at 3.50 Å", "Bi": "12 La (8 at 3.50 and 4 at 3.55 Å) [cuboctahedron]", "Sb": "9 La (1 at 3.35, 4 at 3.47 and 4 at 3.57 Å)", "N": "6 La (1 at 2.44, 4 at 2.53 and 1 at 2.73 Å) [NLa₆ octahedron, uneven bonds, angles 84 to 96°]"}, "lowest_mixture_of_other_formulas": [{"formula": "La2Sb", "space_group": "I4/mmm", "share_of_atoms": 0.438, "formation_energy_eV_per_atom": -1.091, "structure_is_from": "the Materials Project"}, {"formula": "La2BiN", "space_group": "P4/nmm", "share_of_atoms": 0.333, "formation_energy_eV_per_atom": -1.521, "structure_is_from": "the Materials Project"}, {"formula": "La4N3", "space_group": "R-3m", "share_of_atoms": 0.146, "formation_energy_eV_per_atom": -1.388, "structure_is_from": "OQMD"}, {"formula": "La2SbN", "space_group": "P4/nmm", "share_of_atoms": 0.083, "formation_energy_eV_per_atom": -1.608, "structure_is_by_analogy": true}], "energy_above_that_mixture_meV_per_atom": 49}, "structure": {"cell": {"a": 5.022, "c": 26.704}, "sites": [["La", "2a", 0, 0, 0], ["La", "4e", 0, 0, 0.1934], ["La", "8g", 0, 0.5, 0.0915], ["Bi", "2b", 0, 0, 0.5], ["Sb", "4e", 0, 0, 0.3189], ["N", "4e", 0, 0, 0.1021]], "relaxed_in": "r²SCAN+rVV10", "before_relaxation": {"source": "a calculated one from the Alexandria database", "space_group": "I4/mmm", "cell": {"a": 5.042, "c": 26.86}, "sites": [["La", "2a", 0, 0, 0], ["La", "4e", 0, 0, 0.1939], ["La", "8g", 0, 0.5, 0.0922], ["Bi", "2b", 0, 0, 0.5], ["Sb", "4e", 0, 0, 0.3189], ["N", "4e", 0, 0, 0.101]]}}, "notes_on_the_results": {"notes": ["The formation energy is relative to double hcp La, rhombohedral Bi, rhombohedral Sb and N₂ molecules.", "No lower state came from starting with parallel spins. The first, coarse run had moments, which died in the relaxation."], "on_the_method": {"known_error": "On compounds with a large volume per atom in our tests, it missed measured formation enthalpies by 0.06 eV per atom and volumes by 1.7% on average. Its competing phases and elements may have used any of our builds. Put on one zero, their energies agreed within 0.13 meV per atom in nine of ten, but about one magnetic run in fifty ended in another state."}}, "run_times": {"relaxation_and_ground_state": ["The learned potential PET-MAD, first guess at the structure, which DFT may not use (12 atoms): 13 s on 4 vCPUs (AMD EPYC).", "r²SCAN+rVV10 single point, 5 runs (12 atoms): from 15 s (100 k-points, light settings) to 27 s (100 k-points, spin-polarised, light settings) on 4 vCPUs (AMD EPYC), summing to 1.9 min.", "r²SCAN+rVV10 relaxation, 2 runs (12 atoms, 128 k-points, spin-polarised, 5 steps): 28 s each on 16 vCPUs (AMD EPYC).", "r²SCAN+rVV10 single point with band energies (12 atoms, 128 k-points, bands at 91 k-points): 18 s on 16 vCPUs (AMD EPYC).", "r²SCAN+rVV10 single point with density of states (12 atoms, 64 k-points, 512-point k-mesh for the density of states): 15 s on 16 vCPUs (AMD EPYC).", "r²SCAN+rVV10+SOC single point with density of states (12 atoms, 64 k-points, 512-point k-mesh for the density of states): 32 s on 16 vCPUs (AMD EPYC).", "Together these used 41 vCPU-minutes."]}}